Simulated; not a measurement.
{"formula": "Sc3RhAg", "space_group": "Cmcm", "property": "magnetic ground state among collinear orders", "method": {"name": "r²SCAN", "program": "dft", "known_error": "On metals with no moment on V to Ni or in an f shell in our tests, it told rightly whether a magnet has a net moment or is an antiferromagnet in 4 of 7, gave moments to 7 of 18 that have no magnetic order, and made weak magnets' moments several times too large. Its competing phases and elements may have used any of our builds. Put on one zero, their energies agreed within 0.13 meV per atom in nine of ten, but about one magnetic run in fifty ended in another state."}, "notes": ["The moments are spins alone, and a site's is that within a sphere whose radius is about 0.4 of its atom's shortest bond.", "A label such as Sc1 counts that element's sites, in the structure's order.", "The polarisation is averaged over about 0.1 eV.", "r²SCAN can give a metal moments that are too large, or that the real one lacks, and can choose the wrong order."], "caution": "Some of these results are doubtful; see the notes after them.", "structure": {"cell": {"a": 4.733, "b": 17.311, "c": 4.737}, "sites": [["Sc", "4c", 0, 0.064, 0.25], ["Sc", "4c", 0, 0.2499, 0.25], ["Sc", "4c", 0, 0.4362, 0.25], ["Rh", "4c", 0, 0.6577, 0.25], ["Ag", "4c", 0, 0.8444, 0.25]], "relaxed_in": "r²SCAN", "starting_structure": "a calculated one from the Alexandria database"}, "values": {"magnetic_order": "ferromagnetic", "kind_of_order_is_decided_in_this_method": true, "net_moment_μB_per_formula_unit": 1.32, "magnetisation_T": 0.16, "site_moments_μB": {"Sc1": 0.35, "Sc3": 0.36, "Rh": 0.05}, "spin_polarisation_at_fermi_level_percent": 8, "list_of_orders": [{"order": "parallel spins", "energy_meV_per_magnetic_atom": 0}, {"order": "spins opposed in none of the Sc1–Sc3 pairs at 3.24 Å, none of the Sc1–Sc1 pairs at 4.74 Å, none of the Sc3–Sc3 pairs at 4.74 Å and all of the Sc1–Sc3 pairs at 6.44 Å", "energy_meV_per_magnetic_atom": 7.6}, {"order": "spins opposed in half of the Sc3–Sc3 pairs at 4.74 Å (0.4 μB on only half of the Sc)", "energy_meV_per_magnetic_atom": 16.0}]}, "ground_state": {"method": "r²SCAN", "program": "dft", "energy_above_hull_meV_per_atom": 73}, "notes_on_the_results": {"notes": ["By their coarse meshes of k-points, the list's energies can be several meV off.", "This is the lowest state found from 20 collinear starts. The list's distances and energies, per magnetic atom, are from rougher runs with fewer k-points, on the structure relaxed from parallel spins. With the two compared states relaxed and with the full k-points, the best other state lies 6.5 meV per magnetic atom higher. The list leaves out further states, from +27 up. The atoms that count as magnetic here are 2/3 of the Sc."]}}